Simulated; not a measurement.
{"formula": "Ba2HfNbN4", "space_group": "P4mm", "property": "magnetic ground state among collinear orders", "method": {"name": "r²SCAN", "program": "dft", "known_error": "On metals with no moment on V to Ni or in an f shell in our tests, it told rightly whether a magnet has a net moment or is an antiferromagnet in 4 of 7, gave moments to 7 of 18 that have no magnetic order, and made weak magnets' moments several times too large. Its competing phases and elements may have used any of our builds. Put on one zero, their energies agreed within 0.13 meV per atom in nine of ten, but about one magnetic run in fifty ended in another state."}, "notes": ["The values leave out spin–orbit coupling."], "values": {"magnetic_order": "none", "kind_of_order_is_decided_in_this_method": true, "net_moment_μB_per_formula_unit": 0.0}, "structure": {"cell": {"a": 4.114, "c": 8.26}, "sites": [["Ba", "1a", 0, 0, 0], ["Ba", "1b", 0.5, 0.5, 0.3071], ["Hf", "1a", 0, 0, 0.5763], ["Nb", "1b", 0.5, 0.5, 0.7397], ["N", "1a", 0, 0, 0.3367], ["N", "1b", 0.5, 0.5, 0.9638], ["N", "2c", 0.5, 0, 0.6642]], "relaxed_in": "r²SCAN", "starting_structure": "a calculated one from the Open Quantum Materials Database"}, "ground_state": {"method": "r²SCAN", "program": "dft", "energy_above_hull_meV_per_atom": 72}, "notes_on_the_results": {"notes": ["No lower state came from starting with parallel or opposed spins."]}}